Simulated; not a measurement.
{"fragment": "HCO", "formula": "CHO", "covered_by": "chd*, 3 in the cell, or 1.9 a nm²", "abbreviations": {"chd": "1,3-cyclohexadiene, C6H8"}, "face": "Ru(0001)", "about": "Part of a network of reactions for the thermal atomic layer deposition of Ru on itself. The slab was cut from the crystal at rev-vdW-DF2's lattice (a = 2.711, c = 4.276 Å), and is 6.4 Å thick, with its lowest 50% of atoms held. In rev-vdW-DF2's tests of this slab with Cl, CO and an adatom, a finer k-mesh than the energies' moved an energy of adsorption by up to 0.01 eV (0.5%), a wider cell (where the site was the same) by 0.01 eV (0.6%), and more held layers by 0.07 eV (3.3%), where the percentages are of those energies' mean size.", "method": "Plane-wave PAW DFT in our DFT code. rev-vdW-DF2 made the structures and vibrations, from starts that learned potentials proposed, and r²SCAN+rVV10, optB88-vdW and RPBE are single points on those structures. optB88-vdW is close kin to rev-vdW-DF2, so their agreement shows little. RPBE has no dispersion, so it binds large fragments too weakly, to the slab and to each other. A star marks what is adsorbed. Energies are electronic, with no zero-point energy unless they say so. PET-MAD ran with D3 dispersion. The slab is Ru100, with its lowest 50 atoms held, in a cell of 1.59 nm² by 22.5 Å, with a dipole correction. Its k-mesh is 2×2 shifted for structures and 3×3 shifted for energies, which are extrapolated from a Gaussian smearing of 0.2 eV. Each energy had a search for lower electronic states. rev-vdW-DF2's also tested for a magnet, and the other methods have spin only where it found one. In a bond or a structure the slab's atoms are marked (s) and the layer's (l), and z is from the slab's highest atom under the layer alone. Atoms count as bonded within 1.22 times the sum of their covalent radii plus 0.1 Å, and hollows of different stacking aren't told apart. Wavenumbers are with the slab held still, so by the reduced mass the stretch of a bond to one of its atoms is too low, by up to about half where that atom is much the lighter. The layer is held still too, so the stretch of a heavy atom's bond to one of its light atoms can be several times too low. The layer's copies are spectators, and whatever the equation names is added to them. Every structure has that same count, which stay whole on the slab but are arranged anew, and its energy is taken against the layer alone, as its own search arranged it, which needn't be the lowest way. What is added can squeeze the spectators into the rest of a small cell, which can cost more than on a wide face at this coverage. Only a metal atom that is added, bare or in a complex, may bond to spectators, and not if one of its ligands is their like. Any other bond to one counts as another species, and so as another step. Whether such a layer would form, or last at a process's temperature, isn't tested here.", "the_layer_alone_in_rev-vdW-DF2": {"copies_by_their_bonds": {"C to 1 Ru (×3); C to 2 Ru; H to 1 Ru": 3}}, "known_errors": ["Against 9 binding energies of H, O and small molecules on Ru, Rh and Ir, derived from measurements, the mean absolute error was 0.33 eV (29% of the mean size) in rev-vdW-DF2, 0.49 (43%) in r²SCAN+rVV10, 0.33 (29%) in optB88-vdW and 0.29 (25%) in RPBE. In rev-vdW-DF2, all of them were too strong. RPBE's error is mostly that of NH₃ and two alkanes, which it binds too weakly or not at all. In rev-vdW-DF2, 7 differences between them of over 0.2 eV (0.61 on average) were 25% off, and 100% had the right sign. So rev-vdW-DF2 missed our pass mark (0.2 eV and 25%, with differences under 50% off and 85% right in sign). Trends between faces are barely tested. No measured case had a halogen, a precursor or a large ligand, or was on Mo or a compound.", "That check is of clean faces. Among spectators only two values were checked, water's binding among O on Ru and CO's barrier to burning among O on Rh (with 0.44 of a layer, against the measured 0.5), and the mean absolute error was 0.18 eV (20% of the mean size) in rev-vdW-DF2, 0.33 (37%) in r²SCAN+rVV10, 0.18 (21%) in optB88-vdW and 0.27 (30%) in RPBE. These are too few for a pass.", "A lower arrangement may exist. A fragment that is no step's reactant has seldom had such a start.", "Of 161 random states and tops on covered faces, a search twice as long from another seed found one lower by over 0.1 eV for 29 (18%), by 1.12 eV at most, and only a higher one for 25. It found one for 1 of the 2 that had none.", "In 14 random cases with no spin in the narrower cells, VASP's r²SCAN+rVV10 gave the saddles' heights over their two ends within 0.008 eV of this program's on average (1.0% of their mean size), and 0.04 eV at worst."], "search": "The learned potential PET-MAD relaxed 73 starts, and then 32 changes to the lowest. Some were set aside, as it bonded to a spectator (6 starts); it broke up (1 start); a spectator broke up (1 start). Another learned potential relaxed the lowest again. DFT relaxed 4 of the proposed structures.", "reaction": "CH4(g) + H2O(g) → HCO* + 2.5 H2(g)", "its_energy_eV": {"covered": {"rev-vdW-DF2": 1.14, "r²SCAN+rVV10": 1.24, "optB88-vdW": 1.08, "RPBE": 1.9, "range": "0.82 eV, 61% of their mean size (0.16 eV without RPBE)", "signs": "agree"}, "clean": {"rev-vdW-DF2": 1.14, "r²SCAN+rVV10": 1.23, "optB88-vdW": 1.13, "RPBE": 1.88}}, "rise_from_the_clean_face_eV": {"rev-vdW-DF2": 0.0, "r²SCAN+rVV10": 0.01, "optB88-vdW": -0.05, "RPBE": 0.02, "range": "0.07 eV, of values near zero (0.06 eV without RPBE)", "signs": "too near zero to tell"}, "in_rev-vdW-DF2": {"bonded": "C to 1 Ru; O to 1 Ru", "bonded_on_the_clean_face": "C to 2 Ru; O to 2 Ru", "bonds_to_the_slab_Å": {"C1–Ru(s)": [1.98], "O3–Ru(s)": [2.15]}, "own_bonds_Å": {"C1–H2": 1.12, "C1–O3": 1.28}, "bader_charge_e": -0.52, "bader_charges_e": {"C1": 0.53, "H2": 0.03, "O3": -1.08}, "work_function_eV": {"the_layer_alone": 3.68, "with_it": 3.68}, "wavenumbers_cm-1": "94 185 218 354 532 735 1213 1300 2780", "to_the_nearest_spectators_Å": ["C1–H(l) 2.57", "O3–H(l) 2.65", "H2–H(l) 3.46"], "structure_Å": "C1 0.00 0.00 1.74; H2 0.11 -0.62 2.66; O3 -0.50 1.16 1.94; Ru(s) 0.61 -0.61 -0.04; Ru(s) -0.73 1.74 -0.12; H(l) 2.41 0.54 2.45; H(l) -0.74 3.75 2.44; H(l) 0.98 -3.96 2.48"}, "notes": ["Some of the clean face's values are from a cell of another width."], "doubts": ["Some of these results are doubtful; see the notes after them."], "notes_on_the_results": {"doubts": ["In rev-vdW-DF2 1 of 4 starts of HCO* didn't stay as they were. The lowest of those became CO* + H*, 0.92 eV below the given state, which may be short-lived.", "In rev-vdW-DF2 2 of 5 starts of HCO* on the clean face didn't stay as they were. The lowest of those became CO* + H*, 1.00 eV below the given state, which may be short-lived."]}, "run_times": ["a search for a fragment's layers with the learned potential PET-MAD (226 atoms): 4,389 s on 16 vCPUs (AMD EPYC).", "anneals by molecular dynamics, and relaxations with a learned potential, and not DFT (142 atoms): 111 s on one shared H100.", "relaxations with a learned potential, and not DFT, 2 runs (142 to 145 atoms): 1 to 2 s each on one shared H100.", "rev-vdW-DF2 relaxation of a slab in our DFT code, 8 runs (142 to 145 atoms): 220 to 1,108 s each on 16 vCPUs (AMD EPYC, Intel Xeon).", "rev-vdW-DF2 single point on a slab in our DFT code, with a search for lower electronic states, 5 runs (142 to 145 atoms): 122 to 1,641 s each on 16 vCPUs (AMD EPYC, Intel Xeon).", "a search for a fragment's poses with the learned potential PET-MAD (103 atoms): 257 s on 16 vCPUs (AMD EPYC).", "a search for a fragment's poses among spectators with the learned potential PET-MAD (145 atoms): 490 s on 16 vCPUs (AMD EPYC).", "r²SCAN+rVV10 single point on a slab in our DFT code, with a search for lower electronic states, 2 runs (142 to 145 atoms): 384 to 474 s each on 16 vCPUs (AMD EPYC, Intel Xeon).", "optB88-vdW single point on a slab in our DFT code, with a search for lower electronic states, 2 runs (142 to 145 atoms): 143 to 185 s each on 16 vCPUs (Intel Xeon).", "RPBE single point on a slab in our DFT code, with a search for lower electronic states, 2 runs (142 to 145 atoms): 170 to 225 s each on 16 vCPUs (Intel Xeon).", "rev-vdW-DF2 force constants of an adsorbate by finite differences in our DFT code (145 atoms): 745 s on 16 vCPUs (AMD EPYC)."]}